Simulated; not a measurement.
{"subject": "Diffusion of one Sb adatom at a B step (with a triangular microfacet) of Mg(0001)", "series": ["Adatoms at a B step (with a triangular microfacet) of Mg(0001), in which the adatom changes", "Sb adatoms at a B step (with a triangular microfacet) of metals' close-packed faces, in which the substrate's metal changes"], "substrate": "The cell has Mg₁₀₈ and one adatom, in 9.53 × 22.60 Å at 90°, and is 26.6 Å high. It was cut from the hcp crystal (a = 3.177 Å in r²SCAN+rVV10, and r²SCAN+rVV10's c/a of 1.618), with close-packed rows along x, and its lowest 54 atoms are held. The slab is the vicinal (1 0 -1 8) face, whose straight steps have no kinks and lie only four or five rows apart. The clean slab was relaxed in each semilocal method, also from one random shake, which found nothing lower by over 0.02 eV. No other reconstruction was tried, whatever the real face does.", "method": {"r²SCAN+rVV10": "Plane-wave PAW in the DFT code, with a cutoff of 450 eV (the middle of a smooth one), 4 × 2 k-points shifted off Γ, Gaussian smearing of 0.15 eV extrapolated to zero, and a dipole correction. Sites and saddles were run without spin, unless a test of each found a lower magnetic state. Each site and saddle is converged to 0.03 eV/Å on DFT's own forces, and each saddle's DFT curvature along its path is negative or nearly zero, unless a doubt says otherwise. Forces had an SCF tolerance of 1e-6 eV an atom, which is looser than the default. Each energy had the default, and the program's search for lower electronic states.", "PBEsol": "Converged in the same way at its own lattice constant (-0.0%), with a cutoff of 420 eV. Its points began at r²SCAN+rVV10's, and it had no search of its own for other sites or paths.", "RPBE": "Converged in the same way at its own lattice constant (+1.7%), with a cutoff of 420 eV. Its points began at r²SCAN+rVV10's, and it had no search of its own for other sites or paths.", "search": "The learned potential PET-MAD-S v1.6.0, corrected to this case's 31 r²SCAN+rVV10 points, proposed the structures. From 23 unlike places it found 8 sites and traced 7 paths between sites, and 3 exchanges with one surface atom, of which DFT followed the lowest if it came within about 0.6 eV of the hops. Every energy here is DFT's, but which sites a saddle joins, and the stability of each point in other directions, rest on that corrected potential.", "left_out": "The energies have no zero-point or thermal part, and no spin–orbit coupling. The cell is neutral, and the surface has no defects but those named."}, "known_errors": ["Against 5 measured barriers along steps, r²SCAN+rVV10's median error is 35% (0.27 eV), and against 10 measured Ehrlich–Schwoebel barriers it is 0.15 eV (120% of their mean size), with 0.68 eV the worst. PBEsol's are 39% and 136%, and RPBE's 30% and 98%. Always guessing the median measured value would err by 18% and 0.05 eV (44%), so both miss our marks. It was noticed afterwards that one measured descent probably counts from a trap at the step's brink. Counted so, r²SCAN+rVV10's median error falls to 0.10 eV (85%), which still misses. Real steps have kinks, at which descent can be easier. On flat faces, mostly of metals, r²SCAN+rVV10's barriers have a median error of 26% against 87 measurements, which misses our mark of 20%.", "Against 26 measured adsorption energies of metal atoms, nearly all on metals, r²SCAN+rVV10's median error is 26% (0.53 eV; always guessing the measured median gives 15%), and it binds too strongly in 21. That misses our mark of 10%.", "A harder search from other starts, begun on another potential, was made for 7 random cases of this sort (1 slower one had not ended, and may do worse). It changed none of 27 barriers by over 0.03 eV, and 1 more had a value in only one of the searches. Rearranged structures are only met by chance, and it met one over 0.1 eV below the usual search's lowest in none of those cases.", "In 4 random cases at steps, one more layer with a finer k-mesh and more vacuum changed barriers by a mean of 0.02 eV (4% of their mean size) and at most 0.05 eV, and adsorption energies by a mean of 0.01 eV (1% or less of their mean size) and at most 0.01 eV. It changed one case's Ehrlich–Schwoebel barriers by more, from +0.09 to -0.06 eV by a hop, and from -0.07 to -0.16 by exchange. Wider terraces weren't tried. "], "meanings": "An adsorption energy is from the clean slab and the free atom, and is negative where the atom binds. The terrace's hop runs along the step, between the first and second rows behind the edge's own. A barrier for descending counts from the lowest site at the brink, or from the terrace's if the brink has none. An Ehrlich–Schwoebel barrier is the descent's saddle less that of the terrace's hop. In an exchange the adatom takes the place of an atom of the edge, and pushes it out to the step's foot. Exchange on the terrace and along the foot isn't covered, though on some (100) faces it is the terrace's easier move.", "energies_eV": {"barrier for hopping on the terrace": {"r²SCAN+rVV10": 0.14, "PBEsol": 0.13, "RPBE": 0.107}, "barrier for hopping along the step's foot": {"r²SCAN+rVV10": 0.525, "PBEsol": 0.465, "RPBE": 0.437}, "barrier for descending by a hop": {"r²SCAN+rVV10": 0.956, "PBEsol": 0.893, "RPBE": 0.774}, "Ehrlich–Schwoebel barrier, by a hop": {"r²SCAN+rVV10": 0.566, "PBEsol": 0.556, "RPBE": 0.463}, "barrier for descending by exchange": {"r²SCAN+rVV10": 0.102, "PBEsol": 0.04, "RPBE": 0.164}, "Ehrlich–Schwoebel barrier, by exchange": {"r²SCAN+rVV10": -0.288, "PBEsol": -0.297, "RPBE": -0.147}, "energy at the step's foot, from the terrace": {"r²SCAN+rVV10": -0.836, "PBEsol": -0.77, "RPBE": -0.659}, "adsorption energy at the step's foot": {"r²SCAN+rVV10": -3.93, "PBEsol": -4.117, "RPBE": -3.328}}, "agreement_between_methods": ["The barrier for hopping along the step's foot spans 0.088 eV among these 3 methods, or 19% of their mean size.", "The adsorption energy at the step's foot spans 0.789 eV among these 3 methods, or 21% of their mean size.", "Of descent by a hop and descent by exchange, descent by exchange is lower in r²SCAN+rVV10, PBEsol and RPBE.", "They agree on the sign of each energy that more than one of them gives."], "rates_per_second": {"about": "At 25, 100, 250 and 400 °C, for crossing one copy of that saddle from the site that its barrier counts from, by transition-state theory with no tunnelling or recrossing. Every method takes r²SCAN+rVV10's prefactors, which treat the adatom alone, on a held slab, as a quantum harmonic oscillator. The prefactors haven't been checked against measurements, and an error of 0.1 eV in a barrier changes a rate 49-fold at 25 °C and 5.6-fold at 400 °C.", "hopping on the terrace": {"prefactor": "2.1e12, 2.1e12, 2.1e12, 2.1e12 (from vibrations of 1.7, 2.9 and 3.5 THz at the site, and 2.2 and 3.6 THz across the saddle)", "note": "The barrier is under 3 kT from 250 °C in PBEsol and RPBE, and from 400 °C in r²SCAN+rVV10. The motion is then no longer by separate hops, and the rate is only a scale.", "r²SCAN+rVV10": "9.0e9, 2.7e10, 9.3e10, 1.9e11", "PBEsol": "1.3e10, 3.7e10, 1.2e11, 2.2e11", "RPBE": "3.2e10, 7.5e10, 1.9e11, 3.3e11", "fastest_over_slowest": "3.6, 2.8, 2.1, 1.8"}, "hopping along the step's foot": {"prefactor": "1.9e12, 1.9e12, 1.9e12, 1.9e12 (from vibrations of 2.3, 2.8 and 3.0 THz at the site, and 2.9 and 3.5 THz across the saddle)", "r²SCAN+rVV10": "2.5e3, 1.5e5, 1.6e7, 2.2e8", "PBEsol": "2.6e4, 9.8e5, 6.2e7, 6.1e8", "RPBE": "7.6e4, 2.3e6, 1.1e8, 9.9e8", "fastest_over_slowest": "31, 15, 7, 4.6"}, "descending by a hop": {"prefactor": "1.6e12, 1.6e12, 1.6e12, 1.6e12 (from vibrations of 1.8, 2.9 and 3.4 THz at the site, and 3.4 and 3.4 THz across the saddle)", "r²SCAN+rVV10": "1.1e-4, 1.9e-1, 9.6e2, 1.1e5", "PBEsol": "1.3e-3, 1.4e0, 3.9e3, 3.2e5", "RPBE": "1.3e-1, 5.5e1, 5.4e4, 2.5e6", "fastest_over_slowest": "1.2e3, 2.9e2, 57, 23"}, "descending by exchange": {"prefactor": "2.1e12, 2.1e12, 2.1e12, 2.1e12 (assumed to be that for hopping on the terrace, so these rates may be tenfold off or more)", "note": "The barrier is under 3 kT from 25 °C in PBEsol, and from 250 °C in r²SCAN+rVV10, and from 400 °C in RPBE. The motion is then no longer by separate hops, and the rate is only a scale.", "r²SCAN+rVV10": "3.9e10, 8.7e10, 2.2e11, 3.6e11", "PBEsol": "4.4e11, 6.0e11, 8.6e11, 1.0e12", "RPBE": "3.5e9, 1.3e10, 5.5e10, 1.2e11", "fastest_over_slowest": "1.2e2, 47, 16, 8.5"}}, "sites_and_saddles_in_r²SCAN+rVV10": {"terrace site": {"nearest_neighbours_A": "1 Mg at 2.74, 1 Mg at 2.75, 1 Mg at 2.98, 1 Mg at 3.09", "distance_beyond_the_edge's_row_A": -4.06, "height_over_the_edge's_row_A": 1.95, "most_displaced_atom_of_the_slab": "Mg, by 0.37 Å", "adatom's_Hirshfeld_moment_muB": 0.0, "change_in_the_work_function_eV": 0.18, "atoms_around_the_adatom_A": "Sb 0.00 0.00 0.00; Mg 0.88 2.09 -1.55; Mg -1.06 -1.07 -2.30; Mg 2.12 -0.85 -1.91; Mg -2.24 1.66 -1.35; Mg 0.64 0.60 -4.49; Mg 0.62 -3.63 -2.79"}, "saddle on the terrace": {"energy_over_the_terrace_site_eV": 0.14, "nearest_neighbours_A": "1 Mg at 2.75, 2 Mg at 2.81", "distance_beyond_the_edge's_row_A": -3.51, "height_over_the_edge's_row_A": 2.05, "most_displaced_atom_of_the_slab": "Mg, by 0.19 Å", "adatom's_Hirshfeld_moment_muB": 0.0, "change_in_the_work_function_eV": 0.21, "adatom's_rough_share_of_the_motion_along_the_path": 0.52, "atoms_around_the_adatom_A": "Sb 0.00 0.00 0.00; Mg 1.52 1.36 -1.84; Mg -0.22 -1.47 -2.38; Mg -1.81 1.27 -1.73; Mg 2.96 -1.42 -2.32; Mg -0.17 3.88 -1.11"}, "site at the brink": {"energy_over_the_terrace_site_eV": -0.25, "nearest_neighbours_A": "1 Mg at 2.74, 1 Mg at 2.79, 2 Mg at 3.01", "distance_beyond_the_edge's_row_A": -1.09, "height_over_the_edge's_row_A": 1.84, "most_displaced_atom_of_the_slab": "Mg, by 0.63 Å", "adatom's_Hirshfeld_moment_muB": 0.0, "change_in_the_work_function_eV": 0.19, "atoms_around_the_adatom_A": "Sb 0.00 0.00 0.00; Mg -0.87 2.06 -1.58; Mg 1.06 -1.37 -2.19; Mg 2.27 1.32 -1.47; Mg -2.10 -1.04 -1.89; Mg -0.58 0.37 -4.40"}, "saddle of the descent by a hop": {"energy_over_the_terrace_site_eV": 0.706, "nearest_neighbours_A": "2 Mg at 2.65", "distance_beyond_the_edge's_row_A": 1.04, "height_over_the_edge's_row_A": 1.57, "most_displaced_atom_of_the_slab": "Mg, by 0.26 Å", "adatom's_Hirshfeld_moment_muB": 0.0, "change_in_the_work_function_eV": 0.33, "adatom's_rough_share_of_the_motion_along_the_path": 0.85, "atoms_around_the_adatom_A": "Sb 0.00 0.00 0.00; Mg -1.85 -0.67 -1.78; Mg 1.84 -0.67 -1.78; Mg 0.00 -3.17 -2.18; Mg 0.00 0.85 -3.78; Mg 1.60 3.53 -3.30; Mg -1.60 3.53 -3.30"}, "saddle of the descent by exchange": {"energy_over_the_terrace_site_eV": -0.148, "nearest_neighbours_A": "1 Mg at 2.79, 1 Mg at 2.89, 1 Mg at 2.90, 1 Mg at 3.09, 1 Mg at 3.12, 1 Mg at 3.18", "distance_beyond_the_edge's_row_A": -0.57, "height_over_the_edge's_row_A": 0.65, "most_displaced_atom_of_the_slab": "Mg, by 2.07 Å, with its neighbours 1 Sb at 2.79, 1 Mg at 2.92, 1 Mg at 3.01, 1 Mg at 3.10 Å", "adatom's_Hirshfeld_moment_muB": 0.0, "change_in_the_work_function_eV": -0.05, "adatom's_rough_share_of_the_motion_along_the_path": 0.42, "atoms_around_the_adatom_A": "Sb 0.00 0.00 0.00; Mg 0.20 2.76 -0.33; Mg -1.64 -2.14 -1.04; Mg 1.68 -2.13 -1.03; Mg -2.97 0.63 -0.56; Mg 3.00 0.65 -0.57; Mg 0.03 -0.39 -3.15; Mg -1.59 2.31 -2.82; Mg 1.70 2.30 -2.89"}, "site at the step's foot": {"energy_over_the_terrace_site_eV": -0.836, "nearest_neighbours_A": "1 Mg at 2.89, 2 Mg at 2.90, 2 Mg at 2.94", "distance_beyond_the_edge's_row_A": 2.49, "height_over_the_edge's_row_A": -0.23, "most_displaced_atom_of_the_slab": "Mg, by 0.19 Å", "adatom's_Hirshfeld_moment_muB": 0.0, "change_in_the_work_function_eV": 0.08, "atoms_around_the_adatom_A": "Sb 0.00 0.00 0.00; Mg 0.00 -0.99 -2.72; Mg 1.62 -2.38 -0.35; Mg -1.62 -2.38 -0.35; Mg -1.62 1.66 -1.81; Mg 1.62 1.67 -1.81"}, "saddle along the step's foot": {"energy_over_the_terrace_site_eV": -0.311, "nearest_neighbours_A": "1 Mg at 2.72, 1 Mg at 2.80, 2 Mg at 2.98", "distance_beyond_the_edge's_row_A": 2.33, "height_over_the_edge's_row_A": -0.28, "most_displaced_atom_of_the_slab": "Mg, by 0.40 Å", "adatom's_Hirshfeld_moment_muB": 0.0, "change_in_the_work_function_eV": 0.06, "adatom's_rough_share_of_the_motion_along_the_path": 0.81, "atoms_around_the_adatom_A": "Sb 0.00 0.00 0.00; Mg 0.00 -2.72 -0.17; Mg 0.00 2.02 -1.93; Mg 1.57 -0.79 -2.41; Mg -1.57 -0.79 -2.41; Mg -3.19 -2.36 -0.23; Mg 3.19 -2.36 -0.23; Mg -3.18 1.89 -1.79; Mg 3.18 1.89 -1.79"}}, "clean_surface": {"work_function_eV": {"r²SCAN+rVV10": 3.8, "PBEsol": 3.73, "RPBE": 3.61}}, "free_atom": {"moment_muB": {"r²SCAN+rVV10": 3.0, "PBEsol": 3.0, "RPBE": 3.0}}, "run_times": ["r²SCAN+rVV10 relaxation of a bulk metal in the DFT code (2 atoms): 15 s on 8 vCPUs (AMD EPYC).", "r²SCAN+rVV10 relaxation of a clean slab (108 atoms): 522 s on 16 vCPUs (AMD EPYC).", "search for sites and paths on the learned potential PET-MAD-S v1.6.0 (109 atoms): 615 s on 8 vCPUs (AMD EPYC).", "r²SCAN+rVV10 single points that steer the search in the DFT code, 5 runs (109 atoms): 13 to 17 s each on one H100.", "search for sites and paths on the learned potential PET-MAD-S v1.6.0, corrected to the DFT points so far, 3 runs (109 atoms): 297 to 705 s each on 8 vCPUs (AMD EPYC, Intel Xeon).", "r²SCAN+rVV10 points that settle a minimum, and its search for lower states, in the DFT code, 3 runs (109 atoms): 34 to 36 s each on one H100.", "r²SCAN+rVV10 points that settle a saddle, and its search for lower states, in the DFT code, 6 runs (109 atoms): 34 to 54 s each on one H100.", "r²SCAN+rVV10 single point of a clean slab, with the search for lower states, in the DFT code (108 atoms): 567 s on 16 vCPUs (Intel Xeon).", "r²SCAN+rVV10 states of a free atom in the DFT code (1 atoms): 40 s on 8 vCPUs (AMD EPYC).", "r²SCAN+rVV10 single points for the adatom's vibrations in the DFT code, 6 runs (109 atoms): 21 to 34 s each on one H100.", "PBEsol relaxation of a bulk metal in the DFT code (2 atoms): 7 s on 8 vCPUs (AMD EPYC).", "PBEsol relaxation of a clean slab, 2 runs (108 atoms): 67 to 362 s each on 16 vCPUs (AMD EPYC 9755, Intel Xeon Platinum 8488C).", "PBEsol single point of a clean slab, with the search for lower states, in the DFT code (108 atoms): 469 s on 16 vCPUs (AMD EPYC 9755).", "PBEsol states of a free atom in the DFT code (1 atoms): 12 s on 8 vCPUs (AMD EPYC).", "PBEsol points that settle a minimum, and its search for lower states, in the DFT code, 3 runs (109 atoms): 24 to 31 s each on one H100.", "PBEsol points that settle a saddle, and its search for lower states, in the DFT code, 6 runs (109 atoms): 29 to 53 s each on one H100.", "RPBE relaxation of a bulk metal in the DFT code (2 atoms): 7 s on 8 vCPUs (AMD EPYC).", "RPBE relaxation of a clean slab, 2 runs (108 atoms): 47 to 486 s each on 16 vCPUs (AMD EPYC 9755, Intel Xeon Platinum 8488C).", "RPBE single point of a clean slab, with the search for lower states, in the DFT code (108 atoms): 495 s on 16 vCPUs (AMD EPYC 9755).", "RPBE states of a free atom in the DFT code (1 atoms): 14 s on 8 vCPUs (AMD EPYC).", "RPBE points that settle a minimum, and its search for lower states, in the DFT code, 3 runs (109 atoms): 23 to 28 s each on one H100.", "RPBE points that settle a saddle, and its search for lower states, in the DFT code, 6 runs (109 atoms): 29 to 75 s each on one H100."]}